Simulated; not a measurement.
{"film": "amorphous InGaZnO₄ (cooled at 270 K/ps)", "defect": "one added H", "method": "Plane-wave PAW DFT in VASP 6.6.1, with the potentials In_d, Ga_d_GW, Zn, O and H, at 450 eV, in a periodic amorphous cell of about 72 metal atoms, made self-consistent at the one k-point (¼, ¼, ¼). Each run begins with a rough one in PBEsol, which in a charged cell gives a BRMIX warning, as it starts from neutral atoms. Every run is a single point at a structure that r²SCAN relaxed in our DFT code, in a cell that a learned potential had quenched. A defect's structure is a minimum from a search about one site. It needn't be the lowest there, nor its charge the stable one. The cell has one defect for about 100 O, and a uniform background cancels any charge. Its O are matched to the perfect film's by the least movement, which also names any vacant site, and a distance from the defect is from the nearest of that site and its H. r²SCAN and LAK are meta-GGAs, and HSE06 is a screened hybrid. A shift is a core electron's binding energy, as XPS sees it, less its element's mean in the perfect cell. An initial-state shift has no hole, and is that of the depth of r²SCAN's 1s level, for the metals too. A shift with the hole comes from the cost in total energy of taking an electron from one atom's O 1s, In 3d, Ga 2p or Zn 2p shell and out of the cell, while the valence electrons relax, without spin, and the atoms and the other core electrons are held. That cost less the 1s level's depth is set against its mean over eight O, or two atoms of that metal, drawn at random from the perfect cell, and the difference is added to the initial-state shift. A defect's cell is aligned with the perfect one on the levels of the half of the atoms that lie furthest from the defect. The atoms described are any hydroxyl's O, the nearest metal to any H on metal and, where electrons are trapped, the nearby metal or pair of metals whose spheres gain most s electrons in r²SCAN. Beside an H, those must also match the metals that hold the electrons in our DFT code. If that leaves no O or no metal, the most changed one is added, which is that within 4 Å whose 1s level the defect moves most, up or down. In, Ga and Zn count as bonded to O within 2.65, 2.35 and 2.5 Å, and to H within 2.45, 2.2 and 2.25, and H to O within 1.3.", "film's_making": "The film is modelled by 8 cubic, periodic and stoichiometric cells of 168 atoms, with no surface and no hydrogen of their own. A learned potential cooled each from a melt, at 270 K/ps from 1,900 to 700 K, at no pressure. r²SCAN relaxed the cells to zero pressure, though a cube keeps a shear stress of about 1 GPa, and aged them: it put a vacancy (neutral, and +2) or a proton at each O, or a hydride beside each metal atom, relaxed, undid that and relaxed again, and kept any form that was over 0.04 eV lower with no O–O or metal–metal bond. A wider search can still find lower ones. A sputtered or ALD film isn't made so, and its structure may differ.", "known_errors": "An initial-state shift can have the wrong sign beside a defect: in our first 450 or so defects, r²SCAN's hole added 0.4 to 1.0 eV at a hydroxyl, and took 0.3 to 1.0 eV from a metal with trapped electrons, 0.2 ± 0.1 from a hydride's metal and 0.1 ± 0.2 from an O beside a vacancy. Beside a charged defect that was alone, with no free carriers, the shifts would be roughly 0.2 eV higher for each positive charge and lower for each negative one, which can be 100% of them, and that isn't added. The few drawn atoms leave the zero of the shifts with a hole unsure by about 0.04 eV, or 8% of a shift of 0.5 eV. In five defects' cells, a cutoff of 600 eV or four k-points moved r²SCAN's shifts by at most 0.01 eV, or 2% of their mean size. Between gases, such shifts were within about 5% of those of PySCF with all electrons, though each metal had only two or three gases. No larger cell was tried, and no second code has repeated a film.", "lab_check": "Against hydroxyls' measured O 1s shifts in eight crystalline hydroxides and oxyhydroxides, r²SCAN's were 14% (0.16 eV) off on average, mostly too small, which passes our bar of 25%. LAK's and HSE06's were 12% off. In amorphous InGaZnO₄, ZnGa₂O₄ and ZnAl₂O₄, seven separations of O 1s from a metal's line, less the same in that metal's own oxide, were 92% (0.23 eV) off in r²SCAN, which misses that bar, though the sources themselves scatter by 0.1 to 0.3 eV. The shifts of metal–metal bonds in GaSe and InSe had the right sign and were 33% too small, but are too few for a test. No shift at a vacancy or a hydride was checked.", "series": "XPS shifts: added H atoms in amorphous InGaZnO₄ (cooled at 270 K/ps)", "cell": {"name": "cell 3, site 121", "atoms_with_no_defect": "In24 Ga24 Zn24 O96", "side_Å": 13.01, "film's_density_g/cm³": 5.75}, "charge": "+1", "hydrogen_is": "a hydroxyl", "atoms_within_4_Å_of_the_defect_or_described_below,_by_their_numbers_in_this_cell,_xyz_in_Å": "H 168: 0.00 0.00 0.00; O 164: 0.66 0.68 0.20; O 138: -1.17 -1.12 -1.30; In 14: 0.75 2.28 -1.34; Zn 49: 0.93 1.71 1.99; In 13: 2.78 -0.07 0.17; O 121: -1.32 2.21 -1.33; O 108: 2.06 -1.71 1.16; O 119: -1.20 -1.78 2.06; In 1: -2.20 -2.11 0.19; In 2: -1.69 0.52 -2.53; Zn 55: -1.97 2.41 0.46; O 86: 0.46 0.87 -3.06; O 82: -2.87 0.95 1.56; In 16: 0.52 -3.03 1.53; O 74: 2.78 1.93 -0.79; O 116: 2.78 -0.98 -1.85; Ga 47: -0.64 -2.81 -2.01; O 79: -0.49 3.10 1.68; In 6: -1.73 0.01 3.13; O 110: -0.53 -3.55 -0.28; Ga 35: 1.60 -0.61 -3.22; O 95: -0.01 1.03 3.50; O 111: 2.81 1.28 2.00", "about_this_form": ["A wider search in r²SCAN has since found a lower form at this site and charge.", "The film doesn't go back once this defect is undone, so its changes include a lasting rearrangement."], "atoms": [{"line": "O 1s of atom 164", "is": "a hydroxyl's O", "neighbours_(and_how_many_O_each_metal_has)": "Zn at 2.08 Å (4 O), In at 2.22 Å (6 O), In at 2.25 Å (6 O); H at 0.971 Å", "from_the_defect_Å": 0.97, "in_the_perfect_film": "Zn at 1.99 Å (4 O), In at 2.13 Å (5 O), In at 2.29 Å (5 O), In at 2.37 Å (6 O)", "moved_from_there_Å": 0.3, "initial-state_shift_in_r²SCAN_eV": 0.77, "of_which_the_change_from_the_perfect_film_eV": 0.83, "shift_with_the_hole_eV": {"r²SCAN": 1.48, "LAK": 1.62, "HSE06": 1.51}}, {"line": "Ga 2p of atom 47", "is": "the most changed metal within 4 Å", "neighbours": "O at 1.83, 1.87, 1.89 and 1.91 Å; nearest metal In at 2.79 Å", "from_the_defect_Å": 3.52, "in_the_perfect_film": "O at 1.83, 1.83, 1.87 and 1.96 Å; nearest metal Zn at 3.00 Å", "moved_from_there_Å": 0.23, "initial-state_shift_in_r²SCAN_eV": 0.62, "of_which_the_change_from_the_perfect_film_eV": 0.55, "shift_with_the_hole_eV": {"r²SCAN": 0.6, "LAK": 0.62, "HSE06": 0.65}}], "other_atoms_within_4_Å": {"columns": "the atom (and its neighbours), its distance from the defect in Å, its initial-state shift in r²SCAN, and the change in that from the perfect film, in eV", "rows": ["O 138 (In2Ga) 2.07 0.50 0.27", "In 14 (6 O, was 5 O) 2.74 -0.02 -0.05", "Zn 49 (4 O) 2.78 0.24 0.24", "In 13 (6 O) 2.79 -0.06 -0.01", "O 121 (In2Zn, was In2Zn2) 2.90 -0.14 -0.51", "O 108 (In2Zn) 2.92 -0.74 0.08", "O 119 (In3Zn) 2.98 0.83 0.18", "In 1 (5 O) 3.05 0.42 0.29", "In 2 (5 O) 3.09 0.10 -0.38", "Zn 55 (4 O) 3.15 0.14 -0.21", "O 86 (In3Ga) 3.22 0.81 -0.19", "O 82 (InGaZn2, was InGaZn) 3.40 -0.02 0.00", "In 16 (5 O) 3.43 -0.17 0.24", "O 74 (In2GaZn) 3.48 0.24 -0.12", "O 116 (InGa2) 3.48 0.50 0.07", "O 79 (GaZn3) 3.56 0.42 0.18", "In 6 (5 O) 3.58 0.14 -0.27", "O 110 (In3Ga, was In2Ga) 3.60 0.38 0.54", "Ga 35 (4 O) 3.65 0.66 0.00", "O 95 (In2Zn2) 3.65 -0.07 0.01", "O 111 (InZn3) 3.68 0.36 0.04"]}, "initial-state_shifts_in_r²SCAN_of_the_cell's_95_O_other_than_a_hydroxyl's": {"mean_change_from_the_perfect_film_of_the_12_within_4_Å_eV": 0.05, "greatest_eV": {"here": 1.28, "at_the_same_sites_in_the_perfect_film": 1.0}, "number_over_+0.8_eV": {"here": 4, "at_the_same_sites_in_the_perfect_film": 6}}, "rough_addition_to_the_shifts_beside_the_defect_if_it_were_alone,_with_no_background_or_free_carriers,_as_a_point_charge_in_the_film's_calculated_static_permittivity_eV": 0.21, "mean_seconds_for_one_hole_on_16_vCPUs,_with_the_last_two_starting_from_r²SCAN's_orbitals": {"the start in PBEsol": 233, "r²SCAN": 390, "LAK": 440, "HSE06": 2608}, "run_times": ["r²SCAN ground state, with core levels and field gradients, in VASP, 2 runs (168 to 169 atoms): 626 to 702 s each on 16 vCPUs (AMD EPYC, Intel Xeon).", "single points with a core hole in r²SCAN, then LAK, then HSE06, in VASP, 2 runs (169 atoms): 3,614 to 3,733 s each on 16 vCPUs (AMD EPYC).", "LAK ground state, with core levels and field gradients, in VASP (169 atoms): 500 s on 16 vCPUs (Intel Xeon).", "HSE06 ground state, with core levels and field gradients, in VASP (169 atoms): 3,390 s on 16 vCPUs (Intel Xeon)."]}